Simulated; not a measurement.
{"formula": "Hg3Tl", "space_group": "Pm-3m", "property": "orbital make-up of the electronic states", "method": {"name": "r²SCAN, with Löwdin's projections of the states", "program": "our DFT code", "known_error": "In our tests on 61 crystals, our DFT code and VASP agreed within 0.05 eV on a centre and 1 point on a share nine times in ten, but another choice of orbitals often changes a share by 10 to 60% of itself, and typically moves a centre by 0.1 eV, or by 0.3 for an early metal's d and 0.7 for a metal's p."}, "notes": ["Our DFT code projects the states on free atoms' orbitals, made orthogonal by Löwdin's method, and our own script averages over energy, so counts and shares are approximate.", "A shell's centre is the mean energy of the middle 80% of its filled states, over all its element's atoms, and its marks are the means around their 10% and 90% points. Its count includes its share of the bonds, so a formally empty shell has one too.", "Energies are from the Fermi level, and states are counted down to −17 eV. A shell may have gaps between its marks, so its centre is a mean and needn't be a level. Weight in a distant band can pull a mark far out, and the centre too.", "Densities of states are of both spins, and are converged to about 5%, except beside narrow peaks and in dips. Those at the Fermi level are averaged over about 0.1 eV, so beside a steep edge they take in its tail.", "These states are calculated without spin–orbit coupling, which would split Hg 5d and Tl 6p."], "caution": "Some of these results are doubtful; see the notes after them.", "values": {"filled_shells": {"Hg 5d": {"electrons_per_atom": 10.0, "centre_eV": -7.26, "lower_mark_eV": -7.8, "upper_mark_eV": -6.7}, "Tl 6s": {"electrons_per_atom": 2.0, "centre_eV": -6.19, "lower_mark_eV": -8.6, "upper_mark_eV": -2.8}, "Tl 6p": {"electrons_per_atom": 2.1, "centre_eV": -3.56, "lower_mark_eV": -7.4, "upper_mark_eV": -0.4}}, "states_at_the_fermi_level_per_eV_per_atom": 0.29, "mean_states_per_eV_per_atom_in_ranges_from_the_fermi_level": {"−1.5 to 0 eV": 0.21, "−0.3 to 0 eV": 0.26, "0 to 0.3 eV": 0.34, "0 to 1.5 eV": 0.49}, "shares_at_the_fermi_level_percent": {"Tl 6p": 55, "Hg 5d": 2, "Tl 6s": 1, "the rest": 42}, "states_at_the_fermi_level_per_eV_per_atom_of_its_element": {"Hg 5d": 0.007, "Tl 6s": 0.012, "Tl 6p": 0.64}}, "structure": {"cell": {"a": 4.78}, "sites": [["Hg", "3c", 0, 0.5, 0.5], ["Tl", "1a", 0, 0, 0]], "relaxed_in": "r²SCAN", "starting_structure": "a calculated one from the Materials Project"}, "ground_state": {"method": "r²SCAN", "program": "our DFT code", "energy_above_hull_meV_per_atom": 0, "magnetic_order": "none"}, "notes_on_the_results": {"notes": ["Within 1.5 eV of the Fermi level the density of states, per eV and atom and averaged over about 0.1 eV, is highest (0.59) at +0.75 eV. Within 1.5 eV of the Fermi level it is lowest (0.14) at −0.80 eV.", "The rest of the states lies in shells that aren't named, such as most elements' outer s, or in no orbital, as between the atoms. At the Fermi level it is so large that the named shells are a poor description. Most metals' empty p shells aren't projected on, so their neighbours' counts and shares take in part of that weight."]}, "run_times": {"this_property": ["Our DFT code, r²SCAN single point with density of states (4 atoms, 8×8×8 k-mesh, 14×14×14 k-mesh for the density of states): 14 s on 4 vCPUs (AMD EPYC)."]}}